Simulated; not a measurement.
{"formula": "HoIrGe2", "space_group": "Immm", "property": "optical response and colour of a metal", "method": {"name": "r²SCAN", "program": "our DFT code", "known_error": "In our tests on 21 metals, its reflectance near 633 nm missed the measured one by 4 percentage points in the median, but by 19 to 28 in copper, TiN and AuAl₂, and in an earlier test by 38 in VN."}, "notes": ["The spectrum is that of independent particles, without local fields or spin–orbit coupling. The free electrons' damping isn't calculated, but taken as 0.1 eV. The transitions between bands are smeared by 0.1 eV, and their lifetimes, which would smooth peaks and dips, are left out.", "A reflectance is a flat surface's at normal incidence, and the colour is that of its mirror reflection in daylight. They and ε are means over polarisations. The film is free-standing and has that mean ε, and the sunlight is AM1.5G. The sphere is far smaller than the wavelength, and a value for a range is a mean over photon energy.", "The 4f electrons of Ho are held in the core, so every transition from or to them is missing.", "The lowest plasmon is taken as the first energy at which ε₁ rises through zero with an ε₂ under 2, or under 5 if that zero is sharp. The strongest peak of energy loss can lie far higher. Over 8 eV ε₁ often grazes zero, so the plasmon can be many eV wide, and another zero could have counted. Its energy hasn't been tested against measurement.", "The remaining notes are on the crystal's structure and ground state.", "Ho is calculated as trivalent, with its 4f electrons held in the core, so their moment and levels are left out. Its PAW file is pslibrary's, regenerated with an added f projector that was set by agreement with VASP.", "The ground state's values with spin–orbit coupling are our DFT code's without it, plus the changes that VASP finds in r²SCAN, since our DFT code can't add it with our PAW files that hold 4f electrons in the core."], "values": {"unscreened_plasma_energy_of_free_electrons_eV": 3.33, "least_unscreened_plasma_energy_over_polarisations_eV": 2.38, "polarisation_of_plasmon_and_onset": "along a", "lowest_plasmon_eV": 18.02, "interband_onset_eV": null, "reflectance_percent": {"450 nm": 44, "550 nm": 43, "633 nm": 41, "650 nm": 41}, "permittivity_at_633_nm": {"ε1": 7.8, "ε2": 13}, "interband_ε2": {"0.5 eV": 46, "0.75 eV": 27, "1 eV": 23, "1.25 eV": 19, "1.5 eV": 15, "2 eV": 14, "3 eV": 14, "5 eV": 11}, "colour_CIELAB": {"L*": 72, "a*": 0, "b*": 0, "C*": 0}, "sunlight_absorbed_by_an_opaque_piece_percent": 51, "daylight_through_a_10_nm_film_percent": 30, "width_of_hyperbolic_range_eV": 0.0, "absorption_of_a_small_sphere_in_water_um2_per_um3": {"400 to 700 nm": 12, "700 to 1350 nm": 7.4}, "mean_interband_ε2_from_800_to_2500_nm": 24}, "structure": {"cell": {"a": 4.236, "b": 8.814, "c": 16.04}, "sites": [["Ho", "4g", 0, 0.2394, 0], ["Ho", "4i", 0, 0, 0.2055], ["Ir", "8l", 0, 0.2488, 0.3551], ["Ge", "4i", 0, 0, 0.4228], ["Ge", "4j", 0.5, 0, 0.0765], ["Ge", "8l", 0, 0.3464, 0.2016]], "relaxed_in": "r²SCAN", "starting_structure": "a measured one from the Crystallography Open Database"}, "ground_state": {"method": "r²SCAN", "program": "our DFT code", "energy_above_hull_meV_per_atom": 0, "magnetic_order_without_4f_moments": "none"}, "notes_on_the_results": {"notes": ["The free electrons' plasma energy is 3.33 eV (4.6 along a, 2.4 along b and 2.5 along c). The plasmon is given for light polarised along a, where the crystal conducts best. That polarisation's ε₁ first rises through zero at 1.37 eV, but with an ε₂ of 11 that is too damped to count as a plasmon. The lowest zero that is sharp, or has little loss, is the plasmon at 18.02 eV.", "For light polarised along a, the ε₂ of the transitions between bands is already over 1 at 0.3 eV, the lowest energy that is looked at, so no onset is given. A clear window, in which it stays under 1 just above the plasmon, is looked for only where the plasmon lies under 5 eV.", "At 633 nm, depending on the polarisation, it reflects 39% along a, 39% along b and 46% along c, a contrast of 8 points by the unrounded values.", "The absorption of a small sphere of it in water has no strong, clear peak between 0.5 and 5 eV, but rises to 44 μm² per μm³ by 5 eV. The sphere's plasmon needs ε₁ near −3.5 and a small ε₂.", "From 4.62 eV to 6.23 eV, ε₁ is negative for one polarisation and positive for another, and that is the widest of several such stretches. But to count as hyperbolic it has to be larger in size than ε₂ in both, and no such range is 0.05 eV wide. Within that stretch it comes nearest at 4.96 eV, where ε is 2.4 + 11i along a, −2.8 + 13i along b and 0.13 + 9.4i along c."]}, "run_times": {"this_property": ["Our DFT code, r²SCAN single point with independent-particle optics (16 atoms, 225 k-points, 241 bands, k·p interpolation between the k-points): 89 s on 16 vCPUs (AMD EPYC)."]}}